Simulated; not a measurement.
{"material": "amorphous SiO₂/largely crystalline HfO₂ with an oxide layer of Mg, at 10.9×10¹⁴ cations/cm²", "family": "thinner and thicker dipole layers between amorphous silica and largely crystalline hafnia", "design": {"dopant": "Mg", "codopant": null, "share": 50, "cations": 12}, "added_cations_1e14_per_cm2": {"Mg": 10.88}, "method": "Learned potentials made this structure. NEP89 quenched the two films, and PET-MAD relaxed them, and then, with every mass set to 25 u, melted the middle of the stack at 5000 K, held it at 3200 K for 4.5 ps, cooled it to 1400 K in 9 ps and then to 100 K, and relaxed it. r²SCAN at 500 eV (PAW, Γ point, dipole correction) then relaxed it for up to 12 steps, towards 0.12 eV/Å. Atoms tagged 0 stayed where the potentials put them, and those tagged 2 moved as one body. The undoped stacks' and crystalline oxides' values were calculated beforehand in the DFT code, with the same PAW files. A threshold shift is the vacuum step of a blank, which is the same stack with a layer of HfO₂, less this stack's. The blank's layer has as many cations as this one. What HSE06 adds to the blank is taken from a blank with eight. No cell was tested for whether bonds still join the silica to the hafnia.", "check_against_measurements": "At this dose the method failed its check. With La, Al and Y, mean shifts from the blank were 0.37 V off, where predicting no shift gives 0.29, though the three came out in the measured order. From the stack with no layer, which wasn't the check's zero, they were 0.20 V off. The measured values were interpolated or scaled from other doses, and the other elements and quantities are unchecked at this one. Measured with Mg alone, in other stacks: −0.2 V (Ritzenthaler et al., ICICDT 2015) and −0.5 V (Sato et al., VLSI Symposium 2008), both at unknown doses.", "limits": "There is no silicon channel, gate metal or fixed charge, and the layer was put at the interface by hand. The potentials have no explicit long-range electrostatics. PET-MAD's energies favour large dipoles more than r²SCAN's do, so it probably exaggerates differences between layers. The slab's free faces can set its gap. The melt's height is fixed by an assumed volume for each oxide, which the added thickness mostly repeats.", "note": "This is one small glass. Its step scatters from glass to glass by 0.6 to 1.2 V, depending on the layer, so only the mean of many is a prediction. A state's shares are as the DFT code divides it among the atoms, and another division would give other shares.", "zero_of_the_shifts": "The blank only adds HfO₂ to HfO₂, which should shift nothing, yet its vacuum step lies 0.41 ± 0.05 V from that of the stack with no layer, for an unknown cause. So the zero of these shifts is unsure by about that much, and those from the blank were mostly more negative than the measured ones.", "threshold_shift_of_all_cells_V": {"mean": -0.498, "standard_error": 0.091, "cells": 128, "mean_from_the_stack_with_no_layer": -0.088}, "r2SCAN": {"vacuum_step_hafnia_less_silica_eV": -1.733, "slab_gap_eV": 3.271, "highest_filled_state_shares": {"O": 0.95, "Si": 0.03, "Hf": 0.0, "Mg": 0.02}, "lowest_empty_state_shares": {"O": 0.4, "Si": 0.0, "Hf": 0.6, "Mg": 0.0}, "threshold_shift_V": 1.033, "largest_force_left_eV_per_angstrom": 1.862, "dopants": {"Mg": {"effective_coordination_number": 4.42, "oxygen_bond_angstrom": 2.037, "share_of_its_oxygens_on_Si": 0.68, "share_of_its_oxygens_on_Hf": 0.4}}, "Si_O_Si_bridges": 38, "oxygens_on_one_Si": 21, "O_O_bonds": 0}, "structure_from_the_learned_potentials": {"cell_angstrom": [10.5, 10.5, 29.0], "elements": "O O O O O O Si Si O Si Si O Si Si O O O Si O O O O O Si O Si O O O O O O Si O O Si Si Si O Si O O O O Si O O O Si O O Si Si Si O Si O O O Si O Si O O O Si O O O Si O O O Hf O Hf O O Hf O O O O O Hf Hf O O O O O O Hf O Hf O O O O Hf O O O O O O Hf Hf Hf Hf O O Hf O O O Hf Hf O O O Hf O O O Hf Hf Hf O Hf O O O Hf Hf O O Hf O O O O O Hf O Mg Mg Mg O Mg O Mg Mg O O Mg Mg O O Mg Mg O O O Mg Mg O O", "tags": "010010110101110000001111100001100101110110010101000011100010001111111111211221122212122212112112111122211112121122222122212122222121121112112111111111111111111111111111", "positions_angstrom": [[6.141, 8.973, 7.479], [10.315, 3.757, 11.714], [9.391, 1.949, 9.238], [10.166, 5.298, 6.432], [0.885, 7.85, 10.106], [6.963, 2.756, 8.591], [8.368, 3.197, 9.305], [1.64, 0.604, 16.784], [1.742, 6.793, 5.66], [4.376, 8.682, 10.643], [8.683, 5.002, 7.039], [8.997, 0.229, 11.357], [6.392, 2.407, 13.957], [3.27, 6.6, 15.981], [5.403, 3.307, 6.633], [3.148, 7.397, 7.837], [1.824, 9.548, 8.162], [3.17, 6.574, 6.433], [3.683, 3.306, 8.611], [4.172, 9.455, 9.228], [5.377, 9.687, 11.447], [7.301, 1.894, 15.18], [8.561, 5.521, 12.388], [3.81, 3.146, 10.262], [5.082, 7.217, 10.444], [0.199, 6.823, 6.183], [8.494, 9.266, 6.755], [4.538, 7.1, 5.704], [6.724, 8.22, 5.183], [4.656, 1.873, 10.669], [0.5, 1.272, 12.758], [7.877, 6.436, 6.817], [0.592, 8.653, 8.749], [2.565, 3.273, 11.298], [10.077, 9.801, 9.232], [9.052, 0.395, 9.708], [1.463, 7.969, 11.636], [8.564, 6.87, 13.279], [7.638, 0.006, 8.993], [8.635, 3.938, 12.353], [3.244, 7.67, 17.246], [3.407, 5.007, 6.684], [8.854, 4.558, 8.612], [1.314, 6.538, 12.311], [5.357, 8.448, 6.122], [7.127, 4.62, 16.203], [4.016, 9.436, 6.464], [1.884, 6.916, 15.204], [8.147, 7.855, 5.973], [7.968, 3.675, 6.353], [6.979, 1.038, 6.645], [7.304, 10.127, 7.466], [5.035, 10.478, 12.872], [4.53, 5.768, 9.93], [9.349, 3.155, 13.739], [4.506, 4.257, 7.6], [0.11, 7.644, 7.585], [5.345, 5.358, 8.513], [7.398, 6.856, 14.444], [3.329, 9.028, 7.912], [9.567, 7.525, 5.205], [6.842, 2.643, 6.981], [7.985, 3.381, 10.869], [9.043, 10.263, 13.875], [2.993, 8.539, 11.484], [10.084, 10.416, 12.646], [2.952, 5.681, 9.939], [4.676, 6.787, 15.191], [4.949, 4.387, 10.799], [0.326, 2.861, 13.002], [0.619, 9.16, 12.494], [3.669, 0.624, 13.243], [10.372, 3.549, 23.815], [3.577, 9.07, 18.651], [8.428, 8.389, 19.144], [10.37, 10.239, 22.289], [5.121, 9.121, 22.002], [6.932, 5.526, 20.069], [4.986, 6.376, 19.734], [5.12, 6.399, 21.803], [5.121, 3.869, 21.993], [6.869, 3.55, 23.812], [3.255, 2.419, 19.369], [8.62, 9.124, 21.997], [5.109, 1.487, 19.604], [6.87, 4.988, 22.283], [10.373, 6.355, 23.755], [10.368, 1.106, 23.766], [5.391, 2.59, 17.741], [1.62, 9.119, 21.998], [10.358, 5.192, 20.165], [3.358, 10.495, 20.211], [1.62, 7.647, 23.386], [4.992, 0.016, 18.211], [6.839, 4.026, 18.251], [8.621, 3.874, 22.001], [10.282, 10.483, 20.034], [7.103, 7.563, 16.975], [9.817, 7.862, 16.748], [6.857, 9.303, 18.131], [5.128, 1.148, 21.805], [8.62, 6.402, 21.8], [3.368, 8.795, 23.817], [6.921, 0.086, 19.994], [3.415, 5.115, 20.206], [8.57, 2.764, 17.808], [8.485, 6.377, 16.18], [1.62, 2.4, 23.391], [8.834, 6.576, 19.756], [5.12, 7.648, 23.389], [0.282, 7.605, 19.331], [6.895, 2.651, 19.828], [10.373, 4.986, 22.283], [3.371, 6.353, 23.759], [1.625, 6.396, 21.801], [10.369, 8.796, 23.814], [3.37, 10.233, 22.288], [10.177, 9.201, 18.209], [6.87, 6.356, 23.758], [6.871, 8.797, 23.815], [8.622, 1.154, 21.806], [1.58, 1.315, 19.667], [1.622, 3.867, 21.997], [8.462, 8.085, 12.298], [3.372, 3.547, 23.814], [3.372, 4.985, 22.284], [8.62, 7.652, 23.385], [5.122, 2.402, 23.388], [3.373, 1.105, 23.758], [8.591, 1.393, 19.545], [1.617, 1.147, 21.808], [0.491, 10.149, 16.122], [8.647, 0.083, 17.819], [6.871, 10.24, 22.29], [10.364, 3.908, 18.124], [5.445, 8.185, 19.066], [6.498, 9.995, 16.271], [8.621, 2.401, 23.392], [3.168, 7.615, 19.928], [10.389, 2.534, 19.736], [6.875, 1.107, 23.766], [3.343, 4.965, 16.231], [8.721, 5.378, 18.159], [1.688, 6.215, 19.72], [1.536, 3.515, 13.821], [6.055, 8.16, 15.243], [0.883, 5.307, 14.703], [7.443, 9.629, 12.561], [6.243, 1.23, 12.783], [8.569, 3.314, 15.698], [1.62, 4.841, 18.262], [1.593, 5.004, 11.139], [3.216, 2.49, 13.164], [4.957, 3.002, 14.419], [10.066, 4.551, 16.144], [8.231, 0.198, 15.652], [3.475, 3.978, 18.012], [7.067, 3.579, 13.032], [3.107, 0.712, 16.23], [0.466, 8.265, 15.144], [5.052, 1.013, 16.432], [5.859, 9.463, 13.814], [1.06, 1.968, 17.529], [9.816, 6.712, 14.379], [6.151, 2.838, 11.285], [5.22, 4.842, 15.464], [1.72, 10.147, 18.261], [5.159, 5.166, 18.187]]}, "structure_after_r2SCAN": {"cell_angstrom": [10.5, 10.5, 29.0], "elements": "O O O O O O Si Si O Si Si O Si Si O O O Si O O O O O Si O Si O O O O O O Si O O Si Si Si O Si O O O O Si O O O Si O O Si Si Si O Si O O O Si O Si O O O Si O O O Si O O O Hf O Hf O O Hf O O O O O Hf Hf O O O O O O Hf O Hf O O O O Hf O O O O O O Hf Hf Hf Hf O O Hf O O O Hf Hf O O O Hf O O O Hf Hf Hf O Hf O O O Hf Hf O O Hf O O O O O Hf O Mg Mg Mg O Mg O Mg Mg O O Mg Mg O O Mg Mg O O O Mg Mg O O", "tags": "010010110101110000001111100001100101110110010101000011100010001111111111211221122212122212112112111122211112121122222122212122222121121112112111111111111111111111111111", "positions_angstrom": [[6.141, 8.973, 7.479], [10.37, 3.903, 11.555], [9.391, 1.949, 9.238], [10.166, 5.298, 6.432], [0.916, 7.874, 10.126], [6.963, 2.756, 8.591], [8.37, 3.196, 9.292], [1.626, 1.143, 16.428], [1.742, 6.793, 5.66], [4.446, 8.689, 10.625], [8.683, 5.002, 7.039], [9.051, 0.309, 11.324], [6.539, 2.536, 13.919], [3.118, 6.982, 15.973], [5.403, 3.307, 6.633], [3.148, 7.397, 7.837], [1.824, 9.548, 8.162], [3.17, 6.574, 6.433], [3.683, 3.306, 8.611], [4.172, 9.455, 9.228], [5.452, 9.759, 11.327], [7.627, 2.158, 15.025], [8.584, 5.649, 12.217], [3.787, 3.085, 10.278], [5.142, 7.219, 10.443], [0.199, 6.823, 6.183], [8.494, 9.266, 6.755], [4.538, 7.1, 5.704], [6.724, 8.22, 5.183], [4.733, 1.858, 10.59], [0.536, 1.393, 12.688], [7.877, 6.436, 6.817], [0.592, 8.653, 8.749], [2.53, 3.233, 11.266], [10.077, 9.801, 9.232], [9.058, 0.406, 9.673], [1.546, 7.985, 11.627], [8.486, 7.039, 13.039], [7.638, 0.006, 8.993], [8.655, 4.067, 12.258], [2.822, 7.645, 17.496], [3.407, 5.007, 6.684], [8.854, 4.558, 8.612], [1.384, 6.546, 12.339], [5.357, 8.448, 6.122], [7.266, 4.97, 16.022], [4.016, 9.436, 6.464], [1.844, 7.384, 15.081], [8.147, 7.855, 5.973], [7.968, 3.675, 6.353], [6.979, 1.038, 6.645], [7.304, 10.127, 7.466], [5.133, 10.632, 12.708], [4.534, 5.777, 9.932], [9.423, 3.324, 13.582], [4.506, 4.257, 7.6], [0.11, 7.644, 7.585], [5.345, 5.358, 8.513], [7.332, 7.035, 14.229], [3.329, 9.028, 7.912], [9.567, 7.525, 5.205], [6.842, 2.643, 6.981], [7.996, 3.389, 10.855], [9.167, 10.219, 13.79], [3.075, 8.532, 11.504], [10.169, 10.516, 12.558], [2.957, 5.795, 9.939], [4.582, 7.496, 15.525], [4.898, 4.396, 10.805], [0.409, 3.018, 12.835], [0.704, 9.219, 12.492], [3.736, 0.645, 13.143], [10.469, 3.954, 23.484], [3.597, 9.444, 18.475], [8.501, 8.852, 18.844], [10.467, 10.644, 21.959], [5.217, 9.526, 21.672], [6.986, 5.913, 19.76], [5.09, 6.786, 19.401], [5.216, 6.804, 21.472], [5.218, 4.274, 21.662], [6.965, 3.955, 23.482], [3.322, 2.814, 19.094], [8.717, 9.529, 21.666], [5.183, 1.871, 19.284], [6.967, 5.393, 21.952], [10.47, 6.76, 23.424], [10.465, 1.511, 23.436], [5.465, 3.019, 17.558], [1.716, 9.524, 21.667], [10.498, 5.64, 19.82], [3.405, 10.885, 19.903], [1.716, 8.052, 23.056], [4.908, 0.431, 17.847], [6.977, 4.427, 18.069], [8.718, 4.279, 21.67], [10.424, 10.89, 19.703], [7.269, 7.99, 16.697], [9.919, 8.296, 16.469], [6.895, 9.738, 17.823], [5.225, 1.553, 21.475], [8.717, 6.807, 21.47], [3.464, 9.2, 23.486], [6.941, 0.476, 19.652], [3.535, 5.541, 19.837], [8.674, 3.206, 17.621], [8.613, 6.723, 15.921], [1.717, 2.805, 23.061], [8.986, 7.069, 19.458], [5.216, 8.053, 23.059], [0.356, 8.076, 19.105], [7.0, 3.03, 19.6], [10.469, 5.391, 21.953], [3.468, 6.758, 23.428], [1.722, 6.802, 21.47], [10.465, 9.202, 23.483], [3.467, 10.638, 21.958], [10.261, 9.627, 17.892], [6.966, 6.761, 23.427], [6.967, 9.202, 23.485], [8.718, 1.559, 21.475], [1.634, 1.749, 19.353], [1.719, 4.272, 21.666], [8.411, 8.192, 11.984], [3.468, 3.952, 23.483], [3.468, 5.39, 21.953], [8.716, 8.057, 23.054], [5.219, 2.807, 23.057], [3.47, 1.51, 23.427], [8.697, 1.814, 19.253], [1.713, 1.552, 21.478], [0.479, 10.674, 15.796], [8.75, 0.515, 17.544], [6.967, 10.645, 21.96], [10.442, 4.392, 17.938], [5.435, 8.537, 18.55], [6.562, 10.452, 16.024], [8.718, 2.806, 23.061], [3.367, 8.092, 19.891], [10.464, 2.965, 19.533], [6.972, 1.512, 23.435], [3.376, 5.35, 15.934], [8.802, 5.828, 17.928], [1.858, 6.723, 19.304], [1.535, 3.691, 13.757], [6.148, 8.517, 15.112], [0.974, 5.742, 14.301], [7.51, 9.77, 12.379], [6.353, 1.39, 12.692], [8.729, 3.659, 15.519], [1.741, 5.169, 18.006], [1.64, 5.002, 11.074], [3.153, 2.373, 13.88], [5.099, 2.824, 14.61], [10.146, 5.007, 15.923], [8.408, 0.47, 15.463], [3.559, 4.362, 17.779], [7.068, 3.776, 12.992], [2.943, 1.595, 15.622], [0.394, 8.732, 14.756], [4.98, 1.583, 16.097], [5.996, 9.635, 13.631], [1.023, 2.389, 17.321], [9.766, 7.047, 14.125], [6.135, 2.926, 11.272], [5.382, 5.57, 15.718], [1.908, 10.61, 17.804], [5.284, 5.592, 17.782]]}, "run_times": ["melt and quench of 2 cells with the learned potential PET-MAD, 64 runs (168 atoms): 2,048 to 5,435 s each on 4 vCPUs (AMD EPYC, Intel Xeon).", "r²SCAN relaxation, 128 runs (168 atoms): 111 to 1,016 s each on 16 vCPUs (AMD EPYC, Intel Xeon).", "HSE06 single point, 4 runs (168 atoms): 385 to 671 s each on 16 vCPUs (AMD EPYC, Intel Xeon)."]}